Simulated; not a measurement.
{"formula": "CuScZrSe4", "space_group": "Imma", "property": "relaxed structure and formation energy", "method": {"name": "r²SCAN", "program": "dft", "known_error": "On compounds other than oxides and halides in our tests, it missed measured formation enthalpies by 0.06 eV per atom and volumes by 1.6% on average. Its competing phases and elements may have used any of our builds. Put on one zero, their energies agreed within 0.13 meV per atom in nine of ten, but about one magnetic run in fifty ended in another state."}, "notes": ["A learned potential took the relaxation's first steps, and DFT finished it. No distortion of lower symmetry was looked for, except any that an order of spins or orbitals brings, so the crystal may be unstable against one.", "The hull is built from a list of measured and predicted phases of these elements, in the same method. Most of those were relaxed by a learned potential and then loosely by DFT, which in a few left the potential's cell as it was.", "In our tests the cohesive energies of 22 transition metals missed by 0.4 eV per atom on average, and a compound carries its elements' errors in proportion.", "A label such as Se1 counts that element's sites, in the structure's order.", "Our list of phases has no other structure of this formula, so none was compared.", "r²SCAN puts Cu's and Ag's filled d levels too high, so such a compound's gap is typically 0.6 to 1.1 eV too narrow, and can close."], "caution": "Some of these results are doubtful; see the notes after them.", "values": {"formation_energy_eV_per_atom": -1.427, "energy_above_hull_meV_per_atom": 0, "cohesive_energy_eV_per_atom": 4.82, "band_gap_eV": 0.0, "states_at_fermi_level_per_eV_per_atom": 0.015, "unenhanced_sommerfeld_coefficient_mJ_per_K2_per_mol_of_atoms": 0.04, "density_g_per_cm3": 5.25, "volume_Å3_per_atom": 23.29, "magnetic_order": "none", "dimensions_of_bonding": 3, "is_polar": false, "nearest_neighbours_Å": {"Cu–Se": 2.4, "Zr–Se": 2.68, "Sc–Se": 2.7}, "neighbours": {"Cu": "4 Se (2 at 2.40 and 2 at 2.43 Å) [CuSe₄ tetrahedron]", "Sc": "6 Se (4 at 2.70 and 2 at 2.72 Å) [ScSe₆ octahedron]", "Zr": "6 Se (2 at 2.68 and 4 at 2.71 Å) [ZrSe₆ octahedron]", "Se1": "1 Cu at 2.43 Å, 2 Zr at 2.71 Å and 1 Sc at 2.72 Å", "Se2": "1 Cu at 2.40 Å, 1 Zr at 2.68 Å and 2 Sc at 2.70 Å"}, "shortest_distances_of_other_pairs_Å": {"Zr–Zr": 3.86, "Sc–Zr": 3.86, "Sc–Sc": 3.87}, "lowest_mixture_of_other_formulas": [{"formula": "Cu2ZrSe3", "space_group": "C2/m", "share_of_atoms": 0.429, "formation_energy_eV_per_atom": -0.888, "structure_is_by_analogy": true}, {"formula": "Sc2Se3", "space_group": "Fddd", "share_of_atoms": 0.357, "formation_energy_eV_per_atom": -1.97, "structure_is_from": "the Materials Project"}, {"formula": "ZrSe2", "space_group": "P-3m1", "share_of_atoms": 0.214, "formation_energy_eV_per_atom": -1.577, "structure_is_from": "the Materials Project"}], "energy_above_that_mixture_meV_per_atom": -5}, "structure": {"cell": {"a": 7.717, "b": 7.732, "c": 10.929}, "sites": [["Cu", "4e", 0, 0.25, 0.6205], ["Sc", "4a", 0, 0, 0], ["Zr", "4c", 0.25, 0.25, 0.25], ["Se", "8h", 0, 0.0046, 0.2488], ["Se", "8i", 0.2437, 0.25, 0.0044]], "relaxed_in": "r²SCAN", "before_relaxation": {"source": "a calculated one from the Alexandria database", "space_group": "Imma", "cell": {"a": 7.75, "b": 7.789, "c": 10.995}, "sites": [["Cu", "4e", 0, 0.25, 0.6209], ["Sc", "4a", 0, 0, 0], ["Zr", "4c", 0.25, 0.25, 0.25], ["Se", "8h", 0, 0.0045, 0.2485], ["Se", "8i", 0.2433, 0.25, 0.0044]]}}, "notes_on_the_results": {"notes": ["The states at the Fermi level are averaged over about 0.1 eV. The mesh of k-points doesn't resolve so few, so they and the Sommerfeld coefficient are only rough.", "Through its 4 Se, Cu shares corners with 6 Sc and 6 Zr. Through its 6 Se, Sc shares edges with 2 Sc and 4 Zr, and corners with 6 Cu. Through its 6 Se, Zr shares edges with 4 Sc and 2 Zr, and corners with 6 Cu.", "The formation energy is relative to fcc Cu, hcp Sc (ferromagnetic in r²SCAN, unlike the real metal; the moments lower that metal by about 40 meV per Sc atom), ω-Zr (lower in r²SCAN than its usual form) and trigonal Se.", "The relaxed crystal is itself among the listed phases, one from Alexandria.", "No lower state came from starting with parallel spins.", "Any gap is under 0.05 eV, as the valence and conduction bands touch or nearly do."]}, "run_times": {"relaxation_and_ground_state": ["The learned potential PET-MAD, first guess at the structure, which DFT may not use (14 atoms): 8 s on 4 vCPUs (Intel Xeon).", "r²SCAN single point, 2 runs (14 atoms): 16 s (5×5×5 k-mesh, light settings) and 20 s (3×3×3 k-mesh, spin-polarised) on 4 vCPUs (AMD EPYC).", "r²SCAN single point, 3 runs (14 atoms): from 9 s (5×5×5 k-mesh, spin-polarised, light settings) to 16 s (300 k-points) on 16 vCPUs (AMD EPYC), summing to 38 s.", "r²SCAN relaxation (14 atoms, 5×5×5 k-mesh, 5 steps): 22 s on 16 vCPUs (AMD EPYC).", "r²SCAN single point with band energies, 2 runs (14 atoms, 5×5×5 k-mesh): 22 s (bands at 153 k-points) and 32 s (bands at 371 k-points) on 16 vCPUs (AMD EPYC).", "r²SCAN single point with band energies, 2 runs (14 atoms, 5×5×5 k-mesh): 18 s (bands at 4 k-points) and 26 s (bands at 21 k-points) on 4 vCPUs (AMD EPYC).", "Together these used 36 vCPU-minutes."]}}